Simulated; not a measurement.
{"formula": "Ta2CrAl3", "space_group": "R-3m", "property": "plasma frequency and Fermi velocity", "method": {"name": "r²SCAN", "program": "The DFT code and BoltzTraP2 26.3.1", "known_error": "In our tests on 28 metals, its plasma frequencies missed the measured ones by 13% in the median and were mostly too high, most of all in the magnets Fe and FeSn, at 1.7 and 2.6 times the measured."}, "notes": ["BoltzTraP2 interpolated the bands from 820 irreducible k-points. The sums over the Fermi surface are at 300 K, without spin–orbit coupling, averaged over magnetic domains. The plasma frequency is Drude's, unscreened. All electrons are taken to have one mean free path λ, which isn't calculated. Correlations that make electrons heavier are left out.", "These are the figures of the magnetic order that is given, and can change much with that order.", "The remaining notes are on the crystal's structure and ground state.", "r²SCAN puts the magnetic metals Cr, Fe and Co too low in energy beside many of their compounds, so one that has been made can seem unstable, most of all where that element is among its competing phases.", "r²SCAN can give a metal moments that are too large, or that the real one lacks, and can choose the wrong order."], "values": {"plasma_frequency_eV": 2.56, "rms_fermi_velocity_1e5_m_per_s": 2.8, "resistivity_times_mean_free_path_1e-16_ohm_m2": 22.6, "lowest_plasma_frequency_eV": 2.4, "highest_plasma_frequency_eV": 2.85, "resistivity_times_mean_free_path_along_best_axis_1e-16_ohm_m2": 19.7, "resistivity_times_mean_free_path_along_worst_axis_1e-16_ohm_m2": 24.4}, "structure": {"cell": {"a": 5.113, "c": 12.274}, "sites": [["Ta", "6c", 0, 0, 0.3757], ["Cr", "3a", 0, 0, 0], ["Al", "9d", 0.5, 0, 0.5]], "relaxed_in": "r²SCAN", "starting_structure": "a calculated one from the Alexandria database"}, "ground_state": {"method": "r²SCAN", "program": "dft", "energy_above_hull_meV_per_atom": 28, "magnetic_order": "antiferromagnetic"}, "notes_on_the_results": {"notes": ["The plasma frequency is 2.40 eV in the ab plane and 2.85 along c, with a root mean square of 2.56. On their own k-mesh, these sums have 0.50 states per eV and atom at the Fermi level.", "The resistivity times λ is 24.4 × 10⁻¹⁶ Ω m² in the ab plane and 19.7 along c, with a harmonic mean of 22.6."]}, "run_times": {"this_property": ["r²SCAN single point with band energies, 5 runs (12 atoms, 480 k-points, spin-polarised): from 11 s (bands at 116 k-points) to 31 s (bands at 320 k-points) on 16 vCPUs (AMD EPYC), summing to 2.0 min.", "BoltzTraP2, band interpolation and Boltzmann transport, 3 runs (12 atoms, 12 bands): from 3 s (116 irreducible k-points) to 6 s (820 irreducible k-points) on 4 vCPUs (Intel Xeon), summing to 13 s.", "Together these used 33 vCPU-minutes."]}}